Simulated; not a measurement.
{"material": "amorphous SiO₂/largely crystalline HfO₂ with an oxide layer of 75% Sn and 25% Mo", "family": "dipole layers between amorphous silica and largely crystalline hafnia", "design": {"dopant": "Sn", "codopant": "Mo", "share": 25}, "added_cations_1e14_per_cm2": {"Mo": 1.81, "Sn": 5.44}, "method": "Learned potentials made this structure. NEP89 quenched the two films, and PET-MAD relaxed them, and then, with every mass set to 25 u, melted the middle of the stack at 5000 K, held it at 3200 K for 4.5 ps, cooled it to 1400 K in 9 ps and then to 100 K, and relaxed it. r²SCAN at 500 eV (PAW, Γ point, dipole correction) then relaxed it for up to 12 steps, towards 0.12 eV/Å. Atoms tagged 0 stayed where the potentials put them, and those tagged 2 moved as one body. The undoped stacks' and crystalline oxides' values were calculated beforehand in the DFT code, with the same PAW files. A threshold shift is the vacuum step of a blank, which is the same stack with a layer of HfO₂, less this stack's.", "check_against_measurements": "This method missed its check: for six elements, differences between mean shifts were 0.32 V off, where 0.25 was allowed and predicting no change gives 0.44. That supports a large change's direction, and not its size. The other quantities are unchecked. No measured shift was compared for Mo. No measured shift was compared for Sn.", "limits": "There is no silicon channel, gate metal or fixed charge, and the layer was put at the interface by hand. The potentials have no explicit long-range electrostatics. PET-MAD's energies favour large dipoles more than r²SCAN's do, so it probably exaggerates differences between layers. The slab's free faces can set its gap. The melt's height is fixed by an assumed volume for each oxide, which the added thickness mostly repeats.", "note": "This is one small glass. Its step scatters from glass to glass by 0.6 to 1.2 V, depending on the layer, so only the mean of many is a prediction. A state's shares are as the DFT code divides it among the atoms, and another division would give other shares.", "zero_of_the_shifts": "The blank only adds HfO₂ to HfO₂, which should shift nothing, yet its vacuum step lies 0.26 ± 0.05 V from that of the stack with no layer, for an unknown cause. So the zero of these shifts is unsure by about that much, and those from the blank were mostly more negative than the measured ones. This layer's mean shift is negative from the blank and positive from the stack with no layer, so the calculation doesn't show which way it moves a threshold.", "threshold_shift_of_all_cells_V": {"mean": -0.128, "standard_error": 0.074, "cells": 120, "mean_from_the_stack_with_no_layer": 0.146}, "r2SCAN": {"vacuum_step_hafnia_less_silica_eV": -1.567, "slab_gap_eV": 2.221, "highest_filled_state_shares": {"Si": 0.01, "O": 0.78, "Hf": 0.02, "Sn": 0.18, "Mo": 0.01}, "lowest_empty_state_shares": {"Si": 0.01, "O": 0.41, "Hf": 0.02, "Sn": 0.02, "Mo": 0.54}, "threshold_shift_V": 0.171, "largest_force_left_eV_per_angstrom": 0.051, "dopants": {"Mo": {"effective_coordination_number": 3.86, "oxygen_bond_angstrom": 1.775, "share_of_its_oxygens_on_Si": 0.12, "share_of_its_oxygens_on_Hf": 0.38}, "Sn": {"effective_coordination_number": 4.71, "oxygen_bond_angstrom": 2.046, "share_of_its_oxygens_on_Si": 0.62, "share_of_its_oxygens_on_Hf": 0.15}}, "Si_O_Si_bridges": 41, "oxygens_on_one_Si": 14, "O_O_bonds": 1}, "structure_from_the_learned_potentials": {"cell_angstrom": [10.5, 10.5, 30.0], "elements": "Si O O Si O O O O O O O O O O Si O O O O Si O Si O Si O O O Si O O Si O Si Si O O O O O Si O O Si Si Si Si Si O O O O O O Si Si O O O Si Si Si Si O O O O O O Si Si O O O O Hf O O Hf Hf O O Hf O O O O O Hf Hf O O Hf Hf O O Hf O O O O O Hf O O O Hf Hf Hf O O Hf O O O Hf O O O O O O O O Hf O Hf Hf Hf Hf O O O O O O O O Hf Hf Hf Hf O O O O Sn Mo O O O O O O Mo Sn O O Sn O O O Sn Sn O O O O Sn O O", "tags": "10011111001101001000000010101101100110010001010000011001001111001111100122122122222111111222112121112121222112121222112211221121211122121222111111111111111111111111111111", "positions_angstrom": [[5.907, 5.301, 10.023], [6.033, 1.217, 6.502], [3.886, 8.082, 8.818], [4.939, 6.24, 12.474], [2.038, 9.845, 10.996], [9.947, 6.424, 12.053], [10.256, 8.884, 11.749], [6.421, 3.76, 10.306], [4.447, 2.524, 8.229], [1.002, 2.716, 5.466], [8.76, 3.066, 14.345], [8.393, 10.162, 10.478], [8.086, 0.843, 8.188], [1.456, 7.663, 9.955], [3.244, 1.565, 8.759], [6.092, 9.52, 8.035], [10.032, 6.827, 16.858], [9.304, 9.105, 8.237], [6.905, 5.936, 6.231], [1.547, 9.244, 6.069], [5.449, 5.414, 8.481], [9.769, 4.477, 8.698], [0.288, 3.91, 7.598], [2.596, 6.413, 6.192], [5.955, 10.344, 13.02], [10.462, 9.365, 5.79], [0.116, 0.592, 9.48], [6.982, 0.121, 7.205], [6.31, 5.733, 13.166], [4.636, 5.546, 11.037], [2.14, 1.703, 6.08], [0.382, 3.815, 12.474], [5.883, 9.124, 11.986], [4.805, 9.402, 9.006], [7.857, 9.764, 6.136], [8.826, 3.286, 9.294], [3.712, 5.912, 13.495], [8.753, 5.523, 8.008], [1.642, 5.239, 5.594], [1.279, 0.748, 10.647], [5.622, 3.816, 6.33], [9.032, 7.354, 6.174], [8.516, 5.862, 6.444], [8.842, 9.592, 11.898], [4.952, 2.414, 6.678], [1.283, 8.448, 11.37], [9.152, 8.893, 6.602], [4.192, 6.049, 6.173], [2.104, 0.169, 5.528], [2.278, 7.878, 5.487], [9.487, 4.816, 5.583], [2.494, 1.751, 10.182], [1.92, 7.662, 12.625], [5.515, 5.344, 6.845], [2.284, 7.912, 8.57], [5.434, 9.547, 10.505], [2.138, 6.531, 7.747], [2.01, 1.713, 7.716], [9.158, 10.486, 9.09], [2.487, 6.979, 13.989], [10.213, 4.927, 11.538], [7.923, 3.29, 10.639], [3.814, 0.082, 8.596], [1.738, 9.137, 7.673], [0.146, 4.969, 9.975], [8.774, 0.052, 13.224], [7.024, 6.389, 10.473], [0.595, 1.145, 12.017], [8.171, 2.652, 15.776], [0.465, 4.179, 6.008], [3.65, 2.209, 5.731], [7.549, 8.51, 12.165], [7.146, 10.15, 24.468], [1.898, 3.139, 24.485], [7.448, 8.466, 20.308], [1.898, 10.144, 24.473], [4.341, 6.636, 24.534], [2.221, 8.386, 20.439], [5.77, 3.139, 22.994], [9.585, 3.143, 24.531], [7.145, 3.146, 24.461], [0.525, 10.144, 23.002], [9.587, 6.646, 24.525], [3.081, 8.133, 14.935], [0.752, 6.598, 20.856], [0.89, 8.275, 18.932], [0.51, 10.23, 17.026], [4.602, 3.09, 19.111], [7.422, 4.929, 20.341], [1.897, 6.646, 24.484], [4.341, 3.134, 24.529], [0.527, 3.145, 23.01], [2.187, 4.917, 20.427], [8.498, 2.989, 20.287], [9.91, 4.894, 22.716], [4.689, 10.178, 19.046], [1.934, 8.392, 22.522], [0.73, 10.118, 20.786], [6.048, 10.144, 20.869], [7.396, 3.887, 16.359], [7.182, 8.393, 22.517], [10.034, 6.635, 19.135], [9.908, 8.395, 22.71], [7.309, 6.638, 16.796], [1.937, 4.896, 22.529], [8.44, 8.394, 24.099], [3.19, 1.386, 24.107], [7.206, 1.404, 20.439], [8.835, 4.957, 18.813], [7.184, 4.902, 22.513], [2.09, 1.395, 20.373], [4.34, 10.136, 24.532], [6.048, 6.595, 20.84], [9.587, 10.144, 24.525], [8.437, 1.394, 24.096], [7.18, 1.395, 22.51], [0.473, 1.463, 18.869], [3.22, 3.106, 20.663], [9.909, 1.397, 22.712], [4.654, 1.387, 22.71], [3.254, 10.177, 20.617], [6.096, 4.956, 18.776], [4.659, 4.89, 22.719], [3.189, 8.386, 24.107], [0.708, 3.185, 20.828], [4.703, 6.714, 19.267], [8.437, 4.894, 24.099], [10.227, 9.909, 18.999], [5.771, 10.14, 22.999], [8.715, 9.178, 15.732], [5.98, 3.226, 20.815], [5.983, 1.422, 18.892], [1.934, 1.399, 22.522], [4.657, 8.388, 22.716], [1.922, 2.377, 16.659], [7.147, 6.645, 24.478], [1.59, 5.859, 14.72], [0.528, 6.645, 23.007], [5.776, 6.64, 23.004], [3.192, 4.887, 24.112], [10.083, 3.349, 19.1], [8.528, 10.422, 20.072], [3.299, 6.664, 20.767], [4.698, 3.201, 17.001], [6.281, 8.495, 15.066], [7.239, 10.165, 14.589], [8.661, 7.381, 15.922], [8.881, 8.366, 18.771], [0.852, 4.913, 18.865], [3.627, 4.931, 18.983], [8.661, 6.711, 14.297], [9.458, 2.479, 16.946], [7.385, 1.244, 15.712], [0.518, 1.423, 16.469], [7.955, 6.409, 12.297], [6.052, 8.417, 18.944], [4.702, 6.661, 17.085], [9.721, 2.129, 12.938], [0.295, 1.414, 14.734], [4.607, 10.073, 17.041], [4.976, 7.861, 12.377], [2.496, 4.025, 14.472], [5.962, 5.097, 16.755], [8.216, 2.05, 11.584], [8.541, 6.678, 20.586], [3.43, 1.408, 18.851], [4.371, 4.168, 15.905], [4.615, 8.398, 16.125], [8.572, 4.506, 11.578], [3.562, 8.365, 18.894]]}, "structure_after_r2SCAN": {"cell_angstrom": [10.5, 10.5, 30.0], "elements": "Si O O Si O O O O O O O O O O Si O O O O Si O Si O Si O O O Si O O Si O Si Si O O O O O Si O O Si Si Si Si Si O O O O O O Si Si O O O Si Si Si Si O O O O O O Si Si O O O O Hf O O Hf Hf O O Hf O O O O O Hf Hf O O Hf Hf O O Hf O O O O O Hf O O O Hf Hf Hf O O Hf O O O Hf O O O O O O O O Hf O Hf Hf Hf Hf O O O O O O O O Hf Hf Hf Hf O O O O Sn Mo O O O O O O Mo Sn O O Sn O O O Sn Sn O O O O Sn O O", "tags": "10011111001101001000000010101101100110010001010000011001001111001111100122122122222111111222112121112121222112121222112211221121211122121222111111111111111111111111111111", "positions_angstrom": [[5.823, 5.314, 10.033], [6.033, 1.217, 6.502], [3.886, 8.082, 8.818], [4.796, 6.242, 12.465], [1.967, 9.894, 11.048], [9.784, 6.455, 12.116], [10.17, 8.917, 11.748], [6.348, 3.776, 10.286], [4.447, 2.524, 8.229], [1.002, 2.716, 5.466], [8.47, 3.238, 14.166], [8.339, 10.164, 10.452], [8.086, 0.843, 8.188], [1.394, 7.724, 9.918], [3.244, 1.565, 8.759], [6.092, 9.52, 8.035], [9.513, 6.994, 16.836], [9.304, 9.105, 8.237], [6.905, 5.936, 6.231], [1.547, 9.244, 6.069], [5.449, 5.414, 8.481], [9.769, 4.477, 8.698], [0.288, 3.91, 7.598], [2.596, 6.413, 6.192], [5.809, 10.392, 12.962], [10.462, 9.365, 5.79], [0.087, 0.612, 9.494], [6.982, 0.121, 7.205], [6.16, 5.707, 13.155], [4.528, 5.554, 11.016], [2.14, 1.703, 6.08], [0.254, 3.881, 12.497], [5.799, 9.131, 11.977], [4.805, 9.402, 9.006], [7.857, 9.764, 6.136], [8.802, 3.296, 9.276], [3.566, 5.941, 13.476], [8.753, 5.523, 8.008], [1.642, 5.239, 5.594], [1.237, 0.806, 10.67], [5.622, 3.816, 6.33], [9.032, 7.354, 6.174], [8.516, 5.862, 6.444], [8.748, 9.614, 11.888], [4.952, 2.414, 6.678], [1.192, 8.494, 11.335], [9.152, 8.893, 6.602], [4.192, 6.049, 6.173], [2.104, 0.169, 5.528], [2.278, 7.878, 5.487], [9.487, 4.816, 5.583], [2.482, 1.763, 10.179], [1.801, 7.607, 12.515], [5.515, 5.344, 6.845], [2.284, 7.912, 8.57], [5.394, 9.56, 10.498], [2.138, 6.531, 7.747], [2.01, 1.713, 7.716], [9.145, 10.485, 9.09], [2.327, 6.995, 13.92], [10.097, 4.987, 11.544], [7.852, 3.309, 10.587], [3.814, 0.082, 8.596], [1.738, 9.137, 7.673], [0.088, 5.016, 9.997], [8.642, 0.101, 13.188], [6.914, 6.426, 10.486], [0.523, 1.254, 12.013], [7.782, 2.914, 15.573], [0.465, 4.179, 6.008], [3.65, 2.209, 5.731], [7.444, 8.545, 12.152], [6.398, 10.367, 24.346], [1.15, 3.356, 24.364], [6.751, 8.695, 20.174], [1.15, 10.361, 24.352], [3.593, 6.853, 24.413], [1.538, 8.592, 20.333], [5.022, 3.356, 22.872], [8.837, 3.36, 24.41], [6.397, 3.364, 24.34], [-0.223, 10.362, 22.88], [8.839, 6.863, 24.404], [2.877, 8.243, 14.767], [0.046, 6.805, 20.755], [0.204, 8.487, 18.844], [0.132, 10.476, 17.03], [3.929, 3.289, 19.026], [6.733, 5.149, 20.254], [1.149, 6.863, 24.362], [3.593, 3.351, 24.408], [-0.221, 3.362, 22.889], [1.496, 5.121, 20.308], [7.786, 3.197, 20.151], [9.162, 5.111, 22.594], [3.996, 10.397, 18.939], [1.186, 8.609, 22.4], [0.003, 10.351, 20.656], [5.331, 10.35, 20.733], [6.919, 4.148, 16.037], [6.434, 8.61, 22.395], [9.35, 6.849, 19.057], [9.16, 8.612, 22.588], [6.819, 6.784, 16.739], [1.189, 5.114, 22.407], [7.692, 8.611, 23.977], [2.442, 1.604, 23.985], [6.516, 1.615, 20.324], [8.145, 5.186, 18.729], [6.436, 5.119, 22.391], [1.391, 1.609, 20.272], [3.592, 10.354, 24.41], [5.327, 6.798, 20.709], [8.839, 10.361, 24.403], [7.689, 1.611, 23.974], [6.432, 1.612, 22.388], [-0.189, 1.709, 18.74], [2.512, 3.317, 20.558], [9.161, 1.614, 22.59], [3.906, 1.604, 22.589], [2.54, 10.39, 20.518], [5.449, 5.122, 18.677], [3.911, 5.107, 22.597], [2.441, 8.603, 23.986], [-0.014, 3.401, 20.713], [4.016, 6.903, 19.126], [7.689, 5.111, 23.977], [9.551, 10.115, 18.861], [5.023, 10.357, 22.878], [8.421, 9.41, 15.763], [5.264, 3.43, 20.707], [5.304, 1.637, 18.78], [1.186, 1.616, 22.4], [3.909, 8.605, 22.595], [1.468, 2.673, 16.643], [6.399, 6.862, 24.356], [1.388, 5.925, 14.66], [-0.22, 6.862, 22.885], [5.028, 6.857, 22.883], [2.444, 5.104, 23.99], [9.383, 3.58, 18.979], [7.822, 10.637, 19.917], [2.595, 6.858, 20.63], [4.304, 3.344, 16.911], [6.045, 8.735, 15.16], [7.049, 10.346, 14.529], [8.167, 7.604, 15.914], [8.206, 8.574, 18.633], [0.166, 5.122, 18.759], [2.947, 5.116, 18.847], [8.308, 6.945, 14.297], [8.985, 2.768, 16.813], [7.021, 1.486, 15.563], [0.089, 1.672, 16.494], [7.8, 6.421, 12.307], [5.396, 8.614, 18.789], [4.212, 6.843, 16.969], [9.577, 2.197, 12.903], [-0.085, 1.585, 14.745], [4.008, 10.277, 16.934], [4.899, 7.865, 12.37], [2.153, 4.028, 14.465], [5.483, 5.256, 16.674], [8.122, 2.058, 11.521], [7.828, 6.915, 20.484], [2.75, 1.612, 18.757], [3.835, 4.368, 15.921], [4.288, 8.607, 16.062], [8.472, 4.535, 11.524], [2.9, 8.575, 18.801]]}, "run_times": ["melt and quench of 2 cells with the learned potential PET-MAD, 64 runs (170 atoms): 3,435 to 5,877 s each on 4 vCPUs (AMD EPYC, Intel Xeon).", "r²SCAN relaxation, 128 runs (170 atoms): 149 to 1,060 s each on 16 vCPUs (AMD EPYC, Intel Xeon).", "HSE06 single point, 3 runs (170 atoms): 478 to 799 s each on 16 vCPUs (AMD EPYC, Intel Xeon)."]}